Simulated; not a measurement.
{"formula": "CuZn13", "space_group": "C2/m", "property": "relaxed structure and formation energy", "method": {"name": "r²SCAN", "program": "dft", "known_error": "On alloys and other crystals with few anions or none in our tests, it missed measured formation enthalpies by 0.05 eV per atom and volumes by 1.5% on average. Its competing phases and elements may have used any of our builds. Put on one zero, their energies agreed within 0.13 meV per atom in nine of ten, but about one magnetic run in fifty ended in another state."}, "notes": ["A learned potential took the relaxation's first steps, and DFT finished it. No distortion of lower symmetry was looked for, except any that an order of spins or orbitals brings, so the crystal may be unstable against one.", "The hull is built from a list of measured and predicted phases of these elements, in the same method. Most of those were relaxed by a learned potential and then loosely by DFT, which in a few left the potential's cell as it was.", "In our tests the cohesive energies of 22 transition metals missed by 0.4 eV per atom on average, and a compound carries its elements' errors in proportion.", "The states at the Fermi level are averaged over about 0.1 eV.", "A label such as Zn1 counts that element's sites, in the structure's order.", "The formation energy is relative to fcc Cu and hcp Zn.", "Our list of phases has no other structure of this formula, so none was compared."], "values": {"formation_energy_eV_per_atom": 0.001, "energy_above_hull_meV_per_atom": 28, "cohesive_energy_eV_per_atom": 1.64, "band_gap_eV": 0.0, "states_at_fermi_level_per_eV_per_atom": 0.24, "unenhanced_sommerfeld_coefficient_mJ_per_K2_per_mol_of_atoms": 0.58, "density_g_per_cm3": 7.68, "volume_Å3_per_atom": 14.11, "magnetic_order": "none", "dimensions_of_bonding": 3, "is_polar": false, "nearest_neighbours_Å": {"Zn–Zn": 2.49, "Cu–Zn": 2.55}, "neighbours": {"Cu": "12 Zn at 2.55 to 2.66 Å [icosahedron]", "Zn1": "2 Cu at 2.56 Å and 10 Zn (6 at 2.65 and 4 at 2.86 Å) [icosahedron]", "Zn2": "12 Zn at 2.55 to 3.04 Å and 1 Cu at 2.61 Å", "Zn3": "10 Zn at 2.55 to 2.76 Å", "Zn4": "11 Zn at 2.58 to 3.17 Å and 1 Cu at 2.66 Å", "Zn5": "12 Zn at 2.49 to 3.17 Å and 1 Cu at 2.55 Å"}, "lowest_mixture_of_other_formulas": [{"formula": "CuZn7", "space_group": "P-6m2", "share_of_atoms": 0.571, "formation_energy_eV_per_atom": -0.048, "structure_is_from": "Alexandria"}, {"formula": "Zn", "share_of_atoms": 0.429}], "energy_above_that_mixture_meV_per_atom": 28}, "structure": {"cell": {"a": 10.724, "b": 7.372, "c": 5.111, "beta": 102.13}, "sites": [["Cu", "2a", 0, 0, 0], ["Zn", "2c", 0, 0, 0.5], ["Zn", "4i", 0.2193, 0, 0.8553], ["Zn", "4i", 0.3912, 0, 0.5783], ["Zn", "8j", 0.0849, 0.3076, 0.8302], ["Zn", "8j", 0.1758, 0.1784, 0.3079]], "relaxed_in": "r²SCAN", "before_relaxation": {"source": "a calculated one, made by putting other elements into a structure from the Materials Project or the Crystallography Open Database and relaxing it with the learned potential PET-OMat", "space_group": "C2/m", "cell": {"a": 10.792, "b": 7.507, "c": 5.256, "beta": 101.02}, "sites": [["Cu", "2a", 0, 0, 0], ["Zn", "2c", 0, 0, 0.5], ["Zn", "4i", 0.2223, 0, 0.8657], ["Zn", "4i", 0.3894, 0, 0.5744], ["Zn", "8j", 0.0826, 0.3061, 0.8269], ["Zn", "8j", 0.1777, 0.1804, 0.3022]]}}, "notes_on_the_results": {"notes": ["No lower state came from starting with parallel spins."]}, "run_times": {"relaxation_and_ground_state": ["The learned potential PET-MAD, first guess at the structure, which DFT may not use (14 atoms): 22 s on 4 vCPUs (AMD EPYC).", "r²SCAN single point, 2 runs (14 atoms): 16 s (50 k-points, spin-polarised) and 20 s (192 k-points, light settings) on 4 vCPUs (AMD EPYC).", "r²SCAN single point, 3 runs (14 atoms): from 12 s (192 k-points, spin-polarised, light settings) to 17 s (480 k-points) on 16 vCPUs (AMD EPYC), summing to 44 s.", "r²SCAN relaxation, 2 runs (14 atoms): 34 s (224 k-points, 13 steps) and 45 s (480 k-points, 8 steps) on 16 vCPUs (AMD EPYC).", "r²SCAN single point with band energies (14 atoms, 243 k-points, bands at 340 k-points): 20 s on 16 vCPUs (AMD EPYC).", "Together these used 42 vCPU-minutes."]}}